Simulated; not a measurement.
{"formula": "IrGa2Al", "space_group": "Cmcm", "property": "orbital make-up of the electronic states", "method": {"name": "r²SCAN, with Löwdin's projections of the states", "program": "our DFT code", "known_error": "In our tests on 61 crystals, our DFT code and VASP agreed within 0.05 eV on a centre and 1 point on a share nine times in ten, but another choice of orbitals often changes a share by 10 to 60% of itself, and typically moves a centre by 0.1 eV, or by 0.3 for an early metal's d and 0.7 for a metal's p."}, "notes": ["Our DFT code projects the states on free atoms' orbitals, made orthogonal by Löwdin's method, and our own script averages over energy, so counts and shares are approximate.", "A shell's centre is the mean energy of the middle 80% of its filled states, over all its element's atoms, and its marks are the means around their 10% and 90% points. Its count includes its share of the bonds, so a formally empty shell has one too.", "Energies are from the Fermi level, and states are counted down to −12 eV, or −17 for Ga 4s, Ga 4p and Al 3p. A shell may have gaps between its marks, so its centre is a mean and needn't be a level. Weight in a distant band can pull a mark far out, and the centre too.", "Densities of states are of both spins, and are converged to about 5%, except beside narrow peaks and in dips. Those at the Fermi level are averaged over about 0.1 eV, so beside a steep edge they take in its tail.", "The rest of the states lies in shells that aren't named, such as most elements' outer s, or in no orbital, as between the atoms. Most metals' empty p shells aren't projected on, so their neighbours' counts and shares take in part of that weight.", "These states are calculated without spin–orbit coupling, which would split Ir 5d."], "values": {"filled_shells": {"Ir 5d": {"electrons_per_atom": 8.1, "centre_eV": -3.34, "lower_mark_eV": -5.6, "upper_mark_eV": -1.3}, "Ga 4s": {"electrons_per_atom": 1.0, "centre_eV": -6.87, "lower_mark_eV": -10.4, "upper_mark_eV": -2.3}, "Ga 4p": {"electrons_per_atom": 2.1, "centre_eV": -4.21, "lower_mark_eV": -8.8, "upper_mark_eV": -0.7}, "Al 3p": {"electrons_per_atom": 1.7, "centre_eV": -4.54, "lower_mark_eV": -9.5, "upper_mark_eV": -1.2}}, "states_at_the_fermi_level_per_eV_per_atom": 0.32, "mean_states_per_eV_per_atom_in_ranges_from_the_fermi_level": {"−1.5 to 0 eV": 0.41, "−0.3 to 0 eV": 0.32, "0 to 0.3 eV": 0.31, "0 to 1.5 eV": 0.26}, "shares_at_the_fermi_level_percent": {"Ga 4p": 44, "Ir 5d": 25, "Al 3p": 13, "Ga 4s": 6, "the rest": 13}, "states_at_the_fermi_level_per_eV_per_atom_of_its_element": {"Ir 5d": 0.32, "Ga 4s": 0.036, "Ga 4p": 0.28, "Al 3p": 0.17}}, "structure": {"cell": {"a": 3.611, "b": 8.739, "c": 8.073}, "sites": [["Ir", "4c", 0, 0.2246, 0.25], ["Ga", "8f", 0, 0.3582, 0.5413], ["Al", "4c", 0, 0.9365, 0.25]], "relaxed_in": "r²SCAN", "starting_structure": "a calculated one from the Alexandria database"}, "ground_state": {"method": "r²SCAN", "program": "our DFT code", "energy_above_hull_meV_per_atom": 72, "magnetic_order": "none"}, "notes_on_the_results": {"notes": ["Within 1.5 eV of the Fermi level the density of states, per eV and atom and averaged over about 0.1 eV, is highest (0.54) at −1.25 eV. It stays above half of that from −1.48 to +0.68 eV. Within 1.5 eV of the Fermi level it is lowest (0.16) at the upper end of that range."]}, "run_times": {"this_property": ["Our DFT code, r²SCAN single point with density of states (8 atoms, 605 k-points, 3,200-point k-mesh for the density of states): 26 s on 16 vCPUs (AMD EPYC)."]}}